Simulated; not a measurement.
{"formula": "Ba2InSbS5", "space_group": "Cmc2_1", "property": "electronic permittivity and Born charges", "method": {"name": "HSE06 perturbation theory, with the ions held, on the structure from r²SCAN+rVV10", "program": "dft", "known_error": "In our tests of HSE06 on 19 crystals without moments, the electronic permittivity was typically 2% from the measured one, and at worst 35% too low."}, "notes": ["The indices and the reflectance, at normal incidence, hold well below the gap and above the vibrations, and the polarisability is by Clausius and Mossotti's relation. A single permittivity is a mean over directions, and the single index and the reflectance follow from the mean electronic permittivity. The principal indices are listed lowest first, and the birefringence is their spread.", "Tensors have x along a and y in the plane of a and b, and a Born tensor is that of the atom at its site's listed position, with a row for each direction of the field. An element's sites are numbered in the structure's order.", "The values leave out spin–orbit coupling.", "The remaining notes are on the crystal's structure and ground state.", "The gap in r²SCAN+rVV10 is typically 20 to 30% too narrow, by our tests."], "caution": "Some of these results are doubtful; see the notes after them.", "values": {"electronic_permittivity": 6.23, "refractive_index": 2.5, "principal_refractive_indices": [2.393, 2.396, 2.688], "birefringence": 0.295, "reflectance_below_the_gap": 0.183, "electronic_polarisability_Å3_per_formula_unit": 36.6, "electronic_permittivity_tensor": [[7.23, 0, 0], [0, 5.73, 0], [0, 0, 5.74]], "born_charges_e": [{"site": "Ba1", "mean": 2.79, "tensor": [[2.41, 0, 0], [0, 2.97, 0.38], [0, 0.26, 2.99]]}, {"site": "Ba2", "mean": 2.85, "tensor": [[2.67, 0, 0], [0, 2.91, -0.42], [0, 0.14, 2.98]]}, {"site": "In", "mean": 2.78, "tensor": [[3.09, 0, 0], [0, 2.96, 0.21], [0, 0.51, 2.28]]}, {"site": "Sb", "mean": 4.39, "tensor": [[7.13, 0, 0], [0, 3.32, -0.3], [0, -0.13, 2.71]]}, {"site": "S1", "mean": -2.27, "tensor": [[-2.7, 0, 0], [0, -2.44, -0.18], [0, -0.18, -1.66]]}, {"site": "S2", "mean": -3.02, "tensor": [[-5.0, 0, 0], [0, -1.46, 0.06], [0, 0.13, -2.58]]}, {"site": "S3", "mean": -3.0, "tensor": [[-3.87, 0, 0], [0, -2.42, -0.24], [0, -0.43, -2.7]]}, {"site": "S4", "mean": -2.22, "tensor": [[-1.68, 0, 0], [0, -3.05, -0.1], [0, -0.13, -1.92]]}, {"site": "S5", "mean": -2.32, "tensor": [[-2.06, 0, 0], [0, -2.79, 0.11], [0, 0.33, -2.1]]}]}, "structure": {"cell": {"a": 4.148, "b": 18.252, "c": 12.728}, "sites": [["Ba", "4a", 0, 0.1127, 0], ["Ba", "4a", 0, 0.131, 0.3808], ["In", "4a", 0, 0.4413, 0.2404], ["Sb", "4a", 0, 0.2189, 0.6664], ["S", "4a", 0, 0.0419, 0.6339], ["S", "4a", 0, 0.2833, 0.0289], ["S", "4a", 0, 0.3131, 0.3197], ["S", "4a", 0, 0.3528, 0.6877], ["S", "4a", 0, 0.4959, 0.909]], "relaxed_in": "r²SCAN+rVV10", "starting_structure": "a calculated one from the Alexandria database"}, "ground_state": {"method": "r²SCAN+rVV10", "program": "dft", "energy_above_hull_meV_per_atom": 10, "magnetic_order": "none"}, "notes_on_the_results": {"notes": ["Those differ slightly, which adds to the error of any difference between the runs, and can by itself fail a check.", "The field's k-mesh was a little too coarse. So HSE06's response is corrected by two thirds of the change that r²SCAN shows from that mesh to a converged one, since HSE06's electronic permittivity changed by about that share in our tests. Uncorrected, the mean electronic permittivity is 6.04.", "Where the gap without exact exchange is narrow or closed, as it is here, HSE06's electronic permittivity can be far off.", "The structure's stability wasn't tested in HSE06. In r²SCAN+rVV10 a vibration at Γ is imaginary, at 72i cm⁻¹."]}, "run_times": {"this_property": ["HSE06 single point (18 atoms, 10 k-points): 22 s on 16 vCPUs (Intel Xeon).", "HSE06 DFPT permittivity and Born charges with their ground state (18 atoms, 10 k-points): 6.8 min on 32 vCPUs (AMD EPYC).", "r²SCAN DFPT permittivity and Born charges with their ground state (18 atoms, 10 k-points): 89 s on 16 vCPUs (Intel Xeon).", "r²SCAN DFPT permittivity and Born charges with their ground state (18 atoms, 40 k-points, further k-points of its own for the field's response): 44 s on 16 vCPUs (AMD EPYC).", "Together these used 4.3 vCPU-hours."]}}